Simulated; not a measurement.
{"formula": "La3Pt2Si2N3", "space_group": "I4/mmm", "property": "surface energy and work function", "of": {"face": "(1 1 2)", "termination": "Si, with LaN at 0.40 Å beneath it as cut"}, "method": {"name": "r²SCAN on a slab", "program": "dft", "known_error": "In our r²SCAN tests, work functions were 0.2 eV too low on average and up to 0.7 (37 faces of 16 crystals), and five elements' mean surface energies within 21% of measurement; compounds' are untested."}, "notes": ["The surface stress is rough: in our test on one face of a metal, it went from 0.8 to 1.9 N/m with the mesh and the thickness.", "The slab is bare and stoichiometric. A learned potential (PET-OMat) chose its cut and starting positions, from which r²SCAN relaxed it. A reconstruction may have been missed, and no other thickness was tried.", "The values leave out spin–orbit coupling."], "structure": {"cell": {"a": 3.922, "c": 22.356}, "sites": [["La", "2a", 0, 0, 0], ["La", "4e", 0, 0, 0.3861], ["Pt", "4d", 0, 0.5, 0.25], ["Si", "4e", 0, 0, 0.1867], ["N", "2b", 0, 0, 0.5], ["N", "4e", 0, 0, 0.1096]], "relaxed_in": "r²SCAN", "starting_structure": "a calculated one, made by putting other elements into a structure from the Materials Project or the Crystallography Open Database and relaxing it with the learned potential PET-OMat", "slab": {"atoms": 40, "thickness_A": 10.8, "surface_cell": {"a": 5.55, "b": 11.52, "gamma": 90.0}}}, "values": {"surface_energy_J_per_m2": 1.02, "work_function_eV": 3.05, "tensile_surface_stress_averaged_over_directions_N_per_m": 2.1, "outer_atoms_move_out_from_slab_middle_A": {"Si": 0.03}}, "ground_state": {"method": "r²SCAN", "program": "dft", "energy_above_hull_meV_per_atom": 42, "magnetic_order": "none"}, "notes_on_the_results": {"notes": ["The cut breaks 15.7 La–La (3.76 to 3.92 Å), 9.4 La–N (2.77 Å), 6.3 La–Si (3.22 Å), 6.3 Pt–Si (2.42 Å) and 3.1 Pt–Pt (2.77 Å) bonds per nm², for the two new faces together."]}, "run_times": {"this_property": ["The learned potential PET-OMat, first guess at the structure, which DFT may not use (10 atoms): 9 s on 4 vCPUs (AMD EPYC).", "The learned potential PET-OMat, screening and relaxations of candidate slabs, 3 runs (at most 112 atoms): from 49 s (1 face) to 4.0 min (14 faces) on 16 vCPUs, summing to 6.0 min.", "r²SCAN relaxation in a fixed cell, 4 runs (cell with vacuum): from 24 s (10 atoms, 100 k-points, 5 steps) to 6.5 min (60 atoms, 20 k-points, 8 steps) on 16 vCPUs (Intel Xeon), summing to 11 min.", "r²SCAN single point, 8 runs: from 27 s (10 atoms, 196 k-points, cell with vacuum) to 4.9 min (60 atoms, 35 k-points, cell with vacuum) on 16 vCPUs (Intel Xeon), summing to 12 min.", "Together these used 7.5 vCPU-hours.", "These runs were for 4 cuts of its faces together."]}}